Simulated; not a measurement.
{"formula": "Li5Si2As4", "space_group": "C2/m", "property": "Bader charges", "method": {"name": "r²SCAN, with Bader's analysis of the density", "program": "our DFT code", "known_error": "In our tests on over 100 crystals, our DFT code's and VASP's mean charges of an element differed by 0.01 e in the median, and by about 0.3 e at most, in perchlorates, where our DFT code's match a calculation with all the electrons."}, "notes": ["Sites are numbered by element in the order of the structure's list, and are given only where an element's atoms differ by 0.05 e or more.", "A Bader charge is not an oxidation state: in a salt it's usually smaller, and in an alloy it also counts how the atoms share the space.", "Our own script averages the atoms' charges, and gives any maximum of the density on a bond between two like atoms of a non-metal or metalloid to those atoms.", "Electrons between the atoms, as in an electride, count as an atom's unless the density has a maximum there."], "structure": {"cell": {"a": 14.728, "b": 3.579, "c": 8.285, "beta": 110.59}, "sites": [["Li", "2a", 0, 0, 0], ["Li", "4i", 0.3016, 0, 0.8655], ["Li", "4i", 0.3162, 0, 0.4606], ["Si", "4i", 0.0163, 0, 0.6515], ["As", "4i", 0.1303, 0, 0.2974], ["As", "4i", 0.3822, 0, 0.207]], "relaxed_in": "r²SCAN", "starting_structure": "a calculated one from the Alexandria database"}, "values": {"mean_charges_e": {"Li": 0.88, "Si": 0.99, "As": -1.59}, "charges_of_unlike_sites_e": {"As1": -1.67, "As2": -1.51}, "mean_basin_volumes_Å3": {"Li": 4.0, "Si": 14.4, "As": 38.9}}, "ground_state": {"method": "r²SCAN", "program": "our DFT code", "energy_above_hull_meV_per_atom": 47, "magnetic_order": "none"}, "run_times": {"this_property": ["Our DFT code, r²SCAN single point with Bader charges (11 atoms, 450 k-points): 9 s on 16 vCPUs (Intel Xeon)."]}}